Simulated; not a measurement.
{"property": "hyperfine couplings of a paramagnetic defect, as ESR and ENDOR would see them", "host": "silicon", "formula": "Si", "defect": "Au on a site of Si next to B on a site of Si", "symbol": "Au_Si–B_Si", "charge": 0, "spin_S": "1", "method": "Every coupling is calculated by DFT, and not measured, in the plane-wave PAW program VASP 6.6.1 (a patched build), with the tensors as in Szász, Hornos, Marsman and Gali (Phys. Rev. B 88, 075202). Each is under its method's name: the screened hybrid HSE06; DD-PBE0, an unscreened hybrid with a share of 1/ε∞ = 0.089 of exact exchange (with ε∞ from HSE06 in our DFT code); the meta-GGA r²SCAN; or the GGA PBEsol. With less exact exchange a trapped carrier tends to spread further. The cell has 216 sites, on r²SCAN's lattice from our DFT code, with the Γ point alone, a cutoff of 400 eV and the PAW files Au, B and Si_GW. The starting structure and the spin came from an earlier search over sites, shapes and spins, in r²SCAN and HSE06 in our DFT code. That state was first relaxed more tightly in HSE06 in that program. HSE06 relaxed it at that spin, aiming at forces under 0.05 eV/Å. Each method was then made self-consistent at that one structure and spin, from HSE06's orbitals. To show the one k-point's error, which is probably smaller in the hybrids, PBEsol was also run on a 2×2×2 Monkhorst–Pack mesh. The contact term includes VASP's perturbative term for the core's polarisation at Au and B, which VASP finds with a GGA's potential in every method. It leaves out the frozen core's polarisation at Si. No quadrupole coupling is given for Au, as the field gradient there depends too much on the PAW file or on spin–orbit coupling. No zero-field splitting is given, since this method can't give one for spins on heavier atoms or on separate anions. The calculation is scalar-relativistic, with no spin–orbit coupling, and so has no g shift and no orbital term. It has no vibrations either. Nuclear spins, moments and abundances are from EasySpin's table, after Stone (IAEA INDC(NDS)-0658 and 0650).", "lab_check": "For transition-metal guests' own nuclei, the method missed its check against 28 measured couplings: HSE06's median error in a coupling's size was 39%, with 8 within 30%. DD-PBE0's was 39%, r²SCAN's 51% and PBEsol's 48%. Even the 16 d³ and d⁵ ions of V to Fe, which have little orbital moment, were all too small in size in HSE06, by 30 to 57%. The 5 d⁷ and d⁸ ions of Co, Ni and Cu, whose orbital term is left out, were all too large, by 15 to 216%. For nuclei other than transition-metal guests' own, the method passed its check against 73 measured couplings of 45 centres: HSE06's median error in a coupling's size was 7%, with 65 within 30%. DD-PBE0's was 7%, r²SCAN's 10% and PBEsol's 19%. HSE06's median error in 16 measured quadrupole couplings' sizes was 8%, and 58 of 71 centres had the point group of their source's model. Signs weren't checked, and many of the measured values were read from abstracts or from others' tables. Another 8 measured centres have no finished calculation.", "known_error": "In tests in HSE06 on a few centres, the largest coupling of the atom with the most spin changed by up to 7% in a cell twice as large (5 centres, in SiC, AlN, Si₃N₄ and HfO₂), by up to 3% with a higher cutoff and finer grids (9 centres), and by under 1% when relaxed further (10). In the first two of those tests, weaker couplings changed by up to 11% and 6%. All of those were at the Γ point. For five more centres in smaller cells of InGaZnO₄, In₂O₃ and ZnO, three of them at a mean-value point, the higher cutoff and finer grids changed none by over 4%. In narrower gaps the spin reaches further, and the errors are larger: for Se⁺ in Si, in PBEsol, 512 sites on a mesh changed the nearest Si's coupling by about 20%, and a weaker one by over a factor of two. Each PAW file was tested on a few small radicals or free ions, against all-electron X2C in PySCF in the same functional, with the coupling's operator by our own code. Each isotope below has VASP's error in a for the worst test with s-like spin, and for the worst with pure p or d spin, whose a comes from polarisation alone, where there was such a test. Those errors are percentages of the all-electron HSE06 value, and a positive one lies on the side away from zero. With p or d spin, much of r²SCAN's and PBEsol's difference from HSE06 in a is this error in the core's treatment, so b and the atoms' spins compare the functionals more fairly. The field gradients weren't tested in that way. Quadrupole couplings of B, Zn, Ga, Ge and In may be somewhat off. Searching 61 defects again, with three times the random moves, found a lower state at 7 of their 183 stable charges (4%).", "definitions": "Couplings are for H = S·A·I, with the state's whole spin S, and include the sign of the isotope's magnetic moment. The isotropic part a is the contact term. The axial part b is half of the dipolar principal value of largest size, so an axial tensor has a + 2b along its axis and a − b across it. At g = 2, 28.0 MHz splits a line by 1 mT. Vzz is the electric field gradient's principal value of largest size, and η is |Vxx − Vyy|/|Vzz|. In the methods other than HSE06, b and Vzz are from the principal values whose axes lie nearest to HSE06's. An atom's spin is the net spin, in electrons, of all the space that is nearer to it than to any other atom, so a vacancy's is shared among its neighbours. The parts by angular momentum are those within its PAW sphere, which misses much of a diffuse orbital and can take in some of a neighbour's. Places are in Å from the defect's middle. They and the axes are in the Cartesian frame of the primitive cell below. A small v is a vacancy.", "notes": ["Another state, with S = 0, was relaxed too, and in HSE06 lies 0.03 eV above this one, which is too close to tell which is the ground state.", "In PBEsol on the mesh a level is partly filled, or a filled one lies above an empty one, so there the state isn't a gapped ground state at this spin.", "Spin lies in the d shell of Au. Except in high-spin d⁵ and octahedral d³, the missing orbital term can change its couplings by up to a factor of three, or even their sign.", "The energy changes little in HSE06 as the spin is shared otherwise among its atoms, so a real centre may share it otherwise, or show an average."], "structure_in_HSE06": {"in_words": "One B lies on a 4-fold site of Si, with 3 Si at 2.04 to 2.05 Å and 1 Au at 2.26 Å. One Au lies 0.37 Å from a 4-fold site of Si, with 1 B at 2.26 Å and 3 Si at 2.48 to 2.50 Å. Those two atoms are 2.26 Å apart.", "atoms_as_element_x_y_z_spin": ["B -0.64 -0.66 0.66 0.33", "Au 0.64 0.66 -0.66 0.31", "Si 0.71 -1.74 1.74 0.03", "Si -1.74 -1.73 -0.71 0.02", "Si -1.74 0.71 1.73 0.02", "Si 2.26 -0.44 -2.17 0.11", "Si 2.27 2.16 0.45 0.11", "Si -0.51 2.22 -2.23 0.29"]}, "spin_on_all_atoms_by_element": {"HSE06": {"Au": 0.31, "B": 0.33, "Si": 1.35}, "DD-PBE0": {"Au": 0.29, "B": 0.29, "Si": 1.42}, "r²SCAN": {"Au": 0.29, "B": 0.31, "Si": 1.39}, "PBEsol": {"Au": 0.26, "B": 0.24, "Si": 1.5}, "PBEsol on the mesh": {"Au": 0.28, "B": 0.25, "Si": 1.47}}, "isotopes": {"¹¹B": {"I": "3/2", "γ/2π_MHz/T": 13.663, "Q_barn": 0.04059, "natural_abundance_percent": 80.1, "tests_on_radicals": {"with s-like spin": {"all_electron_a_in_HSE06_MHz": 375, "VASP's_error_percent": {"HSE06": 1, "r²SCAN": 2, "PBEsol": 4}}, "with pure p spin": {"all_electron_a_in_HSE06_MHz": -22.0, "VASP's_error_percent": {"HSE06": 99, "r²SCAN": -81, "PBEsol": 5}}, "VASP's_error_in_b_in_HSE06_percent": 2}}, "¹⁹⁷Au": {"I": "3/2", "γ/2π_MHz/T": 0.741, "Q_barn": 0.547, "natural_abundance_percent": 100.0, "tests_on_radicals": {"with pure d spin": {"all_electron_a_in_HSE06_MHz": -179, "VASP's_error_percent": {"HSE06": -9, "PBEsol": 14}}, "with s-like spin": {"all_electron_a_in_HSE06_MHz": 2786, "VASP's_error_percent": {"HSE06": 5, "r²SCAN": 8, "PBEsol": 12}}, "VASP's_error_in_b_in_HSE06_percent": 25}}, "²⁹Si": {"I": "1/2", "γ/2π_MHz/T": -8.465, "natural_abundance_percent": 4.6832, "tests_on_radicals": {"with s-like spin": {"all_electron_a_in_HSE06_MHz": -416, "VASP's_error_percent": {"HSE06": 1, "r²SCAN": -5, "PBEsol": 2}}, "with pure p spin": {"all_electron_a_in_HSE06_MHz": -145, "VASP's_error_percent": {"HSE06": 3, "r²SCAN": -15, "PBEsol": 8}}, "VASP's_error_in_b_in_HSE06_percent": -1}}}, "about_the_shells": "No symmetry was imposed on the runs. The approximate point group has those of the crystal's operations that keep the nearby atoms within 0.07 Å (0.2 Å in a flexible network, if its bonds match), and the main spins and their couplings within 15%, in HSE06 or on a mesh if one was run. Spins and tensors are averaged over it, since the supercell and its k-point often have less symmetry than the defect. Where they split like nuclei by more than that, the group found is too low. A shell is the nuclei of one element that lie about as far from the defect's middle and whose principal values match within about 5% of the largest, by symmetry or by chance. Its values are their mean, and its place, neighbours and axis are those of one of them. Only the defect's own atoms, those with the most spin and the most strongly coupled are given, and none that lies nearly as close to the defect's image in the next cell. The values are for one frozen structure, whose spin can be gathered on fewer atoms than ESR finds. A real centre that hops or tunnels between like distortions shows their average, and one on another of the host's sites may differ.", "approximate_point_group": "Cs", "shells": [{"nucleus": "¹¹B", "count": 1, "role": "the defect's own and the one with the most spin in HSE06", "place_Å": "-0.64 -0.66 0.66", "neighbours": "3 Si at 2.04 to 2.05 Å and 1 Au at 2.26 Å", "spin_on_each_atom": {"HSE06": 0.335, "DD-PBE0": 0.292, "r²SCAN": 0.314, "PBEsol": 0.243, "PBEsol on the mesh": 0.251}, "spin_in_its_sphere_in_HSE06": {"s": 0.012, "p": 0.158}, "isotropic_a_MHz": {"HSE06": 11.4, "DD-PBE0": 8.82, "r²SCAN": 21.8, "PBEsol": 7.13, "PBEsol on the mesh": 8.08}, "core's_part_of_a_in_HSE06_MHz": -13.7, "axial_b_MHz": {"HSE06": 9.06, "DD-PBE0": 7.89, "r²SCAN": 8.88, "PBEsol": 6.17, "PBEsol on the mesh": 6.48}, "principal_values_in_HSE06_MHz": [29.5, 3.56, 1.04], "axis_of_b_in_HSE06": "0.59 0.57 -0.57", "quadrupole_coupling_eQVzz/h_MHz": {"HSE06": 1.04, "DD-PBE0": 0.87, "r²SCAN": 0.91, "PBEsol": 0.69, "PBEsol on the mesh": 0.84}, "η_in_HSE06": 0.26}, {"nucleus": "¹⁹⁷Au", "count": 1, "role": "the defect's own", "place_Å": "0.64 0.66 -0.66", "from_the_nearest_atom_with_the_most_spin_Å": 2.26, "neighbours": "1 B at 2.26 Å and 3 Si at 2.48 to 2.50 Å", "spin_on_each_atom": {"HSE06": 0.312, "DD-PBE0": 0.292, "r²SCAN": 0.295, "PBEsol": 0.261, "PBEsol on the mesh": 0.279}, "spin_in_its_sphere_in_HSE06": {"s": 0.009, "p": 0.15, "d": 0.059}, "isotropic_a_MHz": {"HSE06": 13.9, "DD-PBE0": 16.7, "r²SCAN": 3.76, "PBEsol": 20.6, "PBEsol on the mesh": 27.4}, "core's_part_of_a_in_HSE06_MHz": -2.94, "axial_b_MHz": {"HSE06": -8.79, "DD-PBE0": -7.92, "r²SCAN": -7.96, "PBEsol": -6.86, "PBEsol on the mesh": -5.73}, "principal_values_in_HSE06_MHz": [26.1, 19.2, -3.71], "axis_of_b_in_HSE06": "0.00 0.71 0.71"}, {"nucleus": "²⁹Si", "count": 1, "place_Å": "-0.51 2.22 -2.23", "from_the_nearest_atom_with_the_most_spin_Å": 4.08, "neighbours": "3 Si at 2.35 Å and 1 Au at 2.50 Å", "spin_on_each_atom": {"HSE06": 0.294, "DD-PBE0": 0.268, "r²SCAN": 0.281, "PBEsol": 0.233, "PBEsol on the mesh": 0.22}, "spin_in_its_sphere_in_HSE06": {"s": 0.019, "p": 0.107, "d": 0.002}, "isotropic_a_MHz": {"HSE06": -78.7, "DD-PBE0": -69.3, "r²SCAN": -81.0, "PBEsol": -60.4, "PBEsol on the mesh": -62.2}, "axial_b_MHz": {"HSE06": -17.3, "DD-PBE0": -15.6, "r²SCAN": -16.2, "PBEsol": -13.2, "PBEsol on the mesh": -12.2}, "principal_values_in_HSE06_MHz": [-113, -61.9, -61.1], "axis_of_b_in_HSE06": "0.59 -0.57 0.57"}, {"nucleus": "²⁹Si", "count": 2, "place_Å": "2.26 -0.44 -2.17", "from_the_nearest_atom_with_the_most_spin_Å": 4.06, "neighbours": "3 Si at 2.35 to 2.39 Å and 1 Au at 2.48 Å", "spin_on_each_atom": {"HSE06": 0.11, "DD-PBE0": 0.104, "r²SCAN": 0.109, "PBEsol": 0.094, "PBEsol on the mesh": 0.112}, "spin_in_its_sphere_in_HSE06": {"s": 0.005, "p": 0.033, "d": 0.004}, "isotropic_a_MHz": {"HSE06": -22.8, "DD-PBE0": -21.1, "r²SCAN": -26.8, "PBEsol": -19.8, "PBEsol on the mesh": -28.3}, "axial_b_MHz": {"HSE06": -5.91, "DD-PBE0": -5.39, "r²SCAN": -5.82, "PBEsol": -4.55, "PBEsol on the mesh": -5.3}, "principal_values_in_HSE06_MHz": [-34.6, -16.9, -16.9], "axis_of_b_in_HSE06": "0.72 -0.51 -0.47"}, {"nucleus": "²⁹Si", "count": 1, "place_Å": "-0.49 -3.20 3.20", "from_the_nearest_atom_with_the_most_spin_Å": 3.6, "neighbours": "4 Si at 2.35 to 2.38 Å", "spin_on_each_atom": {"HSE06": 0.051, "DD-PBE0": 0.05, "r²SCAN": 0.052, "PBEsol": 0.048, "PBEsol on the mesh": 0.05}, "spin_in_its_sphere_in_HSE06": {"s": 0.005, "p": 0.021, "d": 0.001}, "isotropic_a_MHz": {"HSE06": -21.7, "DD-PBE0": -20.6, "r²SCAN": -24.2, "PBEsol": -21.6, "PBEsol on the mesh": -22.7}, "axial_b_MHz": {"HSE06": -3.47, "DD-PBE0": -3.34, "r²SCAN": -3.44, "PBEsol": -3.05, "PBEsol on the mesh": -3.11}, "principal_values_in_HSE06_MHz": [-28.6, -18.4, -18.1], "axis_of_b_in_HSE06": "-0.54 -0.59 0.59"}, {"nucleus": "²⁹Si", "count": 2, "place_Å": "-3.20 -3.19 0.50", "from_the_nearest_atom_with_the_most_spin_Å": 3.6, "neighbours": "4 Si at 2.35 to 2.39 Å", "spin_on_each_atom": {"HSE06": 0.047, "DD-PBE0": 0.045, "r²SCAN": 0.047, "PBEsol": 0.042, "PBEsol on the mesh": 0.044}, "spin_in_its_sphere_in_HSE06": {"s": 0.005, "p": 0.019, "d": 0.001}, "isotropic_a_MHz": {"HSE06": -19.2, "DD-PBE0": -17.6, "r²SCAN": -21.0, "PBEsol": -17.2, "PBEsol on the mesh": -19.2}, "axial_b_MHz": {"HSE06": -3.29, "DD-PBE0": -3.13, "r²SCAN": -3.23, "PBEsol": -2.82, "PBEsol on the mesh": -2.81}, "principal_values_in_HSE06_MHz": [-25.8, -16.1, -15.8], "axis_of_b_in_HSE06": "0.60 0.58 -0.55"}, {"nucleus": "²⁹Si", "count": 2, "place_Å": "-3.22 4.95 -2.23", "from_the_nearest_atom_with_the_most_spin_Å": 6.81, "neighbours": "4 Si at 2.35 to 2.36 Å", "spin_on_each_atom": {"HSE06": 0.033, "DD-PBE0": 0.033, "r²SCAN": 0.034, "PBEsol": 0.033, "PBEsol on the mesh": 0.03}, "spin_in_its_sphere_in_HSE06": {"s": 0.003, "p": 0.013, "d": 0.001}, "isotropic_a_MHz": {"HSE06": -11.2, "DD-PBE0": -10.9, "r²SCAN": -13.3, "PBEsol": -11.6, "PBEsol on the mesh": -12.2}, "axial_b_MHz": {"HSE06": -2.28, "DD-PBE0": -2.27, "r²SCAN": -2.32, "PBEsol": -2.2, "PBEsol on the mesh": -1.85}, "principal_values_in_HSE06_MHz": [-15.8, -9.09, -8.78], "axis_of_b_in_HSE06": "0.61 -0.58 0.54"}, {"nucleus": "²⁹Si", "count": 1, "place_Å": "-0.50 4.95 -4.95", "from_the_nearest_atom_with_the_most_spin_Å": 7.93, "neighbours": "4 Si at 2.36 Å", "spin_on_each_atom": {"HSE06": 0.027, "DD-PBE0": 0.028, "r²SCAN": 0.029, "PBEsol": 0.028, "PBEsol on the mesh": 0.027}, "spin_in_its_sphere_in_HSE06": {"s": 0.002, "p": 0.011, "d": 0.001}, "isotropic_a_MHz": {"HSE06": -8.31, "DD-PBE0": -7.86, "r²SCAN": -10.1, "PBEsol": -7.63, "PBEsol on the mesh": -10.1}, "axial_b_MHz": {"HSE06": -1.9, "DD-PBE0": -1.9, "r²SCAN": -1.93, "PBEsol": -1.81, "PBEsol on the mesh": -1.64}, "principal_values_in_HSE06_MHz": [-12.1, -6.47, -6.35], "axis_of_b_in_HSE06": "0.52 -0.60 0.60"}], "agreement_between_methods": {"about": "Each is against HSE06. The overlap is 1 − Σ|s − s′|/Σ(|s| + |s′|) over all atoms, and is 1 where their spins are the same. The counts and the mean are over the shells above that have a principal value of 5 MHz or more in HSE06, and the mean is of the changes' sizes, in the principal value whose axis lies nearest to that of HSE06's largest.", "DD-PBE0": {"overlap_of_the_atoms'_spins": 0.95, "shells_with_the_same_sign_of_a": "8 of 8", "same_strongest_shell": true, "mean_change_in_the_largest_principal_value_percent": 8}, "r²SCAN": {"overlap_of_the_atoms'_spins": 0.96, "shells_with_the_same_sign_of_a": "8 of 8", "same_strongest_shell": true, "mean_change_in_the_largest_principal_value_percent": 16}, "PBEsol": {"overlap_of_the_atoms'_spins": 0.88, "shells_with_the_same_sign_of_a": "8 of 8", "same_strongest_shell": true, "mean_change_in_the_largest_principal_value_percent": 14}}, "host_crystal": {"space_group": "Fd-3m", "primitive_cell_Å": ["0.0000 2.7221 -2.7221", "-2.7221 -2.7221 0.0000", "0.0000 2.7221 2.7221"], "supercell_matrix": [[-3, -6, -3], [-3, 0, 3], [-3, 0, -3]], "nearest_image_Å": 16.3}, "run_times": ["a rough start in PBEsol or PBEsol+U, an HSE06 relaxation, and the couplings in HSE06 and then in the three other methods, and in PBEsol on a mesh, in VASP (216 atoms): 3,866 s on 32 vCPUs (AMD EPYC).", "a rough start in PBEsol or PBEsol+U and an HSE06 relaxation of the other state, in VASP (216 atoms): 3,486 s on 32 vCPUs (AMD EPYC)."]}